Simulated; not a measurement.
{"formula": "Li4CuMn3(PO4)4", "space_group": "Pm", "property": "orbital make-up of the electronic states", "method": {"name": "r²SCAN+U (U = 1.7 eV on Mn), with Löwdin's projections of the states", "program": "our DFT code", "known_error": "In our tests on eleven compounds of Cr to Ni, VASP's U, which acts on other orbitals than our DFT code's, gave the d states 1 to 9 points more of the valence edge, in one made the lowest empty state another band's, and moved the d states' centre up by up to 0.4 eV and the anion's p down by up to 0.6 in the five where those were compared, while another choice of orbitals often changes a share by 10 to 60% of itself."}, "notes": ["Our DFT code projects the states on free atoms' orbitals, made orthogonal by Löwdin's method, and our own script averages over energy, so counts and shares are approximate.", "A shell's centre is the mean energy of the middle 80% of its filled states, over all its element's atoms, and its marks are the means around their 10% and 90% points. Its count includes its share of the bonds, so a formally empty shell has one too.", "What a shell has below the lowest energy that is counted, as in the 2s bands of N, O and F, is left out, so its count can be short.", "Energies are from the valence-band top, and states are counted down to −12 eV. A shell may have gaps between its marks, so its centre is a mean and needn't be a level. Weight in a distant band can pull a mark far out, and the centre too.", "The U lowers the filled states of the shell that it acts on and raises the empty ones, so these figures depend on its size.", "The shares of the highest filled and the lowest empty state are means over any states that are degenerate with them. Those within 0.3 eV can differ, since a flatter band nearby can outweigh that state.", "The rest of the states lies in shells that aren't named, such as most elements' outer s, or in no orbital, as between the atoms. Most metals' empty p shells aren't projected on, so their neighbours' counts and shares take in part of that weight.", "The remaining notes are on the crystal's structure and ground state.", "r²SCAN binds monovalent Cu in oxides too weakly against divalent Cu and the metal, by about 0.1 eV for each Cu atom in our test against measurement. So it makes Cu₂O unstable against CuO and Cu, though the real one is stable.", "r²SCAN+U can choose the wrong magnetic order, or give one to a crystal that really has none."], "caution": "The crystal's structure or ground state is in some doubt; see the notes after the results.", "values": {"filled_shells": {"Cu 3d": {"electrons_per_atom": 9.2, "centre_eV": -2.53, "lower_mark_eV": -5.1, "upper_mark_eV": -1.1}, "Mn 3d": {"electrons_per_atom": 5.2, "centre_eV": -2.41, "lower_mark_eV": -5.2, "upper_mark_eV": -0.6}, "P 3p": {"electrons_per_atom": 1.1, "centre_eV": -6.72, "lower_mark_eV": -7.5, "upper_mark_eV": -4.2}, "O 2p": {"electrons_per_atom": 5.1, "centre_eV": -4.49, "lower_mark_eV": -7.6, "upper_mark_eV": -2.0}}, "shares_within_0.3_eV_of_the_valence_band_top_percent": {"Mn 3d": 46, "O 2p": 43, "Cu 3d": 8, "P 3p": 1, "the rest": 3}, "shares_within_0.3_eV_of_the_conduction_band_bottom_percent": {"Cu 3d": 67, "O 2p": 26, "Mn 3d": 2, "P 3p": 1, "the rest": 4}, "shares_of_the_highest_filled_state_percent": {"O 2p": 47, "Mn 3d": 34, "Cu 3d": 17, "the rest": 1}, "shares_of_the_lowest_empty_state_percent": {"Cu 3d": 68, "O 2p": 23, "Mn 3d": 2, "P 3p": 1, "the rest": 6}, "other_spins_edge_below_the_valence_band_top_eV": 0.49, "other_spins_edge_above_the_conduction_band_bottom_eV": 3.44, "top_and_bottom_have_opposite_spins": false}, "structure": {"cell": {"a": 4.723, "b": 6.11, "c": 10.258, "beta": 91.22}, "sites": [["Li", "2c", 0, 0.2516, 0], ["Li", "2c", 0.487, 0.2532, 0.4874], ["Cu", "1a", 0.9324, 0, 0.2794], ["Mn", "1a", 0.5184, 0, 0.7726], ["Mn", "1b", 0.0257, 0.5, 0.7109], ["Mn", "1b", 0.463, 0.5, 0.2101], ["P", "1a", 0.0704, 0, 0.5771], ["P", "1a", 0.4029, 0, 0.0932], ["P", "1b", 0.591, 0.5, 0.9], ["P", "1b", 0.9075, 0.5, 0.3993], ["O", "1a", 0.1792, 0, 0.4352], ["O", "1a", 0.2935, 0, 0.95], ["O", "1a", 0.7295, 0, 0.1046], ["O", "1a", 0.7485, 0, 0.5825], ["O", "1b", 0.2298, 0.5, 0.4008], ["O", "1b", 0.268, 0.5, 0.8964], ["O", "1b", 0.7185, 0.5, 0.0395], ["O", "1b", 0.7792, 0.5, 0.5365], ["O", "2c", 0.2107, 0.2, 0.6464], ["O", "2c", 0.2705, 0.2035, 0.1572], ["O", "2c", 0.7198, 0.2985, 0.8297], ["O", "2c", 0.7747, 0.2994, 0.327]], "relaxed_in": "r²SCAN+U (U = 1.7 eV on Mn)", "starting_structure": "a calculated one from the Materials Project"}, "ground_state": {"method": "r²SCAN+U", "program": "our DFT code", "energy_above_hull_meV_per_atom": 8, "magnetic_order": "ferrimagnetic", "kind_of_order_is_decided_in_this_method": false}, "notes_on_the_results": {"notes": ["The remaining notes are on the crystal's structure and ground state.", "The magnetic order is undecided, since the lowest states are too close to rank with confidence.", "The crystal has moments on Cu, which has no U, and in our tests on such compounds the gap in r²SCAN+U was typically a third of HSE06's."]}, "run_times": {"this_property": ["Our DFT code, r²SCAN+U single point with density of states (28 atoms, 90 k-points, 648-point k-mesh for the density of states, spin-polarised): 6.1 min on 16 vCPUs (Intel Xeon)."]}}